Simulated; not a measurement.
{"formula": "Pb2ScTaO6", "space_group": "Fm-3m", "property": "orbital make-up of the electronic states", "method": {"name": "r²SCAN, with Löwdin's projections of the states", "program": "our DFT code", "known_error": "In our tests on 61 crystals, our DFT code and VASP agreed within 0.05 eV on a centre and 1 point on a share nine times in ten, but another choice of orbitals often changes a share by 10 to 60% of itself, and typically moves a centre by 0.1 eV, or by 0.3 for an early metal's d and 0.7 for a metal's p."}, "notes": ["Our DFT code projects the states on free atoms' orbitals, made orthogonal by Löwdin's method, and our own script averages over energy, so counts and shares are approximate.", "A shell's centre is the mean energy of the middle 80% of its filled states, over all its element's atoms, and its marks are the means around their 10% and 90% points. Its count includes its share of the bonds, so a formally empty shell has one too.", "What a shell has below the lowest energy that is counted, as in the 2s bands of N, O and F, is left out, so its count can be short.", "Energies are from the valence-band top, and states are counted down to −12 eV, or −17 for Pb 6s. A shell may have gaps between its marks, so its centre is a mean and needn't be a level. Weight in a distant band can pull a mark far out, and the centre too.", "The shares of the highest filled and the lowest empty state are means over any states that are degenerate with them. Those within 0.3 eV can differ, since a flatter band nearby can outweigh that state.", "The rest of the states lies in shells that aren't named, such as most elements' outer s, or in no orbital, as between the atoms. Most metals' empty p shells aren't projected on, so their neighbours' counts and shares take in part of that weight.", "The d shell of Sc is wide enough to take in part of the neighbours' states, so its weight in the filled states can be too high.", "These states are calculated without spin–orbit coupling, which would split Pb 6p and Ta 5d.", "The remaining notes are on the crystal's structure and ground state.", "A real form can lie above another if it is made at high pressure or temperature. DFT can also misrank two forms, as r²SCAN puts rutile above anatase, and hcp Co above bcc.", "In a wide-gap oxide of Ti, V, Nb, Ta, Mo or W, the gap in r²SCAN is typically 0 to 15% below the measured edge of absorption, by our tests.", "With spin–orbit coupling a gap in r²SCAN is usually too narrow, so it needn't be nearer the real one than the gap without."], "structure": {"cell": {"a": 8.132}, "sites": [["Pb", "8c", 0.25, 0.25, 0.25], ["Sc", "4a", 0, 0, 0], ["Ta", "4b", 0.5, 0.5, 0.5], ["O", "24e", 0.2563, 0, 0]], "relaxed_in": "r²SCAN", "starting_structure": "a calculated one from the Materials Project"}, "values": {"filled_shells": {"Pb 6s": {"electrons_per_atom": 1.9, "centre_eV": -5.86, "lower_mark_eV": -7.3, "upper_mark_eV": -1.1}, "Pb 6p": {"electrons_per_atom": 0.8, "centre_eV": -3.02, "lower_mark_eV": -4.6, "upper_mark_eV": -1.2}, "Sc 3d": {"electrons_per_atom": 1.2, "centre_eV": -2.9, "lower_mark_eV": -5.4, "upper_mark_eV": -1.2}, "Ta 5d": {"electrons_per_atom": 2.3, "centre_eV": -3.71, "lower_mark_eV": -5.6, "upper_mark_eV": -2.0}, "O 2p": {"electrons_per_atom": 4.9, "centre_eV": -2.1, "lower_mark_eV": -4.2, "upper_mark_eV": -0.6}}, "shares_within_0.3_eV_of_the_valence_band_top_percent": {"O 2p": 95, "Pb 6s": 3, "the rest": 1}, "shares_within_0.3_eV_of_the_conduction_band_bottom_percent": {"Pb 6p": 77, "O 2p": 5, "Ta 5d": 2, "Sc 3d": 1, "the rest": 15}, "shares_of_the_highest_filled_state_percent": {"O 2p": 79, "Pb 6s": 20, "the rest": 1}, "shares_of_the_lowest_empty_state_percent": {"Pb 6p": 80, "O 2p": 2, "Ta 5d": 1, "Sc 3d": 1, "the rest": 16}}, "ground_state": {"method": "r²SCAN", "program": "our DFT code", "energy_above_hull_meV_per_atom": 37, "magnetic_order": "none"}, "notes_on_the_results": {"notes": ["The remaining notes are on the crystal's structure and ground state.", "Another structure of this formula, one from our own calculations in space group R3, lies 25 meV per atom below the crystal."]}, "run_times": {"this_property": ["Our DFT code, r²SCAN single point with density of states (10 atoms, 6×6×6 k-mesh, 12×12×12 k-mesh for the density of states): 6 s on 16 vCPUs (AMD EPYC)."]}}